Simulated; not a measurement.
{"formula": "FeCr2O4", "space_group": "Fd-3m", "property": "relaxed structure and ground state", "method": {"name": "PBE+D3", "program": "dft", "in_general": "The crystal is relaxed with density functional theory in a plane-wave PAW code, using PBE+D3, with spin. That is PBE, a GGA functional, with the D3(BJ) correction for dispersion forces. DFT starts from a learned potential's guess (PET-MAD or PET-OMat) where that lies near the starting structure, and from the starting structure too where the guess goes far. A few collinear magnetic orders are tried wherever a moment survives, and the relaxation keeps the starting symmetry unless such an order lowers it. All this is at 0 K, for perfectly ordered crystals, without zero-point energy, spin–orbit coupling or a Hubbard U.", "caveats": ["The ground state's runs didn't search the filling of the open d or f shell, so a state of lower energy, perhaps with a gap, may have been missed."]}, "caution": "Some of these results are doubtful; see the notes after them.", "values": {"volume_Å3_per_atom": 10.3, "density_g_per_cm3": 5.16, "formation_energy_eV_per_atom": -1.725, "band_gap_eV": 0.0, "magnetic_order": "ferrimagnetic", "net_spin_moment_μB_per_formula_unit": 1.0, "largest_atomic_spin_moment_μB": 3.07}, "structure": {"origin_choice": 2, "cell": {"a": 8.324}, "sites": [["Fe", "8a", 0.125, 0.125, 0.125], ["Cr", "16d", 0.5, 0.5, 0.5], ["O", "32e", 0.2606, 0.2606, 0.2606]], "relaxed_in": "PBE+D3", "starting_structure": "a measured one from the Crystallography Open Database", "before_relaxation": {"space_group": "Fd-3m", "origin_choice": 2, "cell": {"a": 8.376}, "sites": [["Fe", "8a", 0.125, 0.125, 0.125], ["Cr", "16d", 0.5, 0.5, 0.5], ["O", "32e", 0.2627, 0.2627, 0.2627]]}}, "measured": ["Measured at an unlisted temperature: a = 8.376 Å (Lenaz et al., Physics and Chemistry of Minerals, 2004; COD 9007325). The relaxed volume is 1.9% smaller. In the measured cell, the relaxed fractional coordinates put every atom within 0.03 Å of its measured place."], "notes_on_the_results": {"notes": ["Relaxed FeCr₂O₄: space group Fd-3m, 14 atoms in the primitive cell, 10.30 Å³ per atom, 5.16 g/cm³", "Neighbours: Fe has 4 O at 1.95 Å [FeO₄ tetrahedron]. Cr has 6 O at 2.00 Å [CrO₆ octahedron, angles 85 to 95°]. O has 1 Fe at 1.95 Å and 3 Cr at 2.00 Å. The shortest Cr–Cr distance is 2.94 Å, Fe–Cr 3.45 Å and Fe–Fe 3.60 Å.", "Formation energy: −1.725 eV per atom, from ferromagnetic bcc Fe (space group Im-3m), antiferromagnetic bcc Cr (space group Im-3m) and O₂ molecules.", "D3's coefficients for Fe aren't steady in this crystal. As its lengths go from 85% to 102%, their change moves D3's energy by 50 meV per atom, by the program s-dftd3. In our tests of HSE06+D3, crystals in which it moved by over 8 meV per atom typically came out 2% larger in volume than in r²SCAN+rVV10, and others 3% smaller. So this cell and its energy may be false.", "Magnetism: ferrimagnetic, with a net moment of 1.00 μB per formula unit (μ₀M = 0.162 T). Spins are opposed in half of the Cr–Cr pairs at 2.94 Å and in 3/4 of the Cr–Fe pairs at 3.45 Å. The moments within atomic spheres, whose radii are about 0.4 of each atom's shortest bond and so grow with it, are Fe 3.07; Cr 2.31 and −2.32; O 0.06 μB.", "This is the lowest state found from 19 collinear starts. On the structure relaxed from parallel spins, rougher runs with fewer k-points give the states these energies in meV per Fe or Cr atom, by the share of pairs that are opposed: Cr opposed to Fe (none of Cr–Cr at 2.96 Å, all of Cr–Fe at 3.47 Å and none of Fe–Fe at 3.63 Å), −130; this order (half of Cr–Cr at 2.96 Å, 3/4 of Cr–Fe at 3.47 Å and none of Fe–Fe at 3.63 Å), −126; 2/3 of Cr–Cr at 2.96 Å, half of Cr–Fe at 3.47 Å and none of Fe–Fe at 3.63 Å, −101; parallel, 0. With each relaxed and with the full k-points, this state lies 138 meV per Fe or Cr atom below parallel spins. The order that is lowest in the list ends 4.2 meV per Fe or Cr atom above this one. The list leaves out further states, from −101 up.", "The Fe ions lie on a symmetry axis with their d level partly filled. Uniform strains that split it led to no clearly lower state, but no run started from a Jahn–Teller distortion that alternates from ion to ion. So PBE+D3 could have missed a gap that needs such a distortion, or an order of the orbitals or charges.", "This order strains the crystal by up to 1.6%, which is averaged out in the structure above.", "Band gap (PBE+D3): none, so it is a metal. The density of states at the Fermi level, averaged over about 0.1 eV, is 0.81 per eV per atom. Its spin polarisation is 100%, in favour of the minority spin. It is a half-metal: the majority spin has a gap of 1.63 eV, with the Fermi level 1.00 eV above the gap's lower edge."], "on_the_method": {"caveats": ["D3's coefficients for Fe aren't steady in this crystal. As its lengths go from 85% to 102%, their change moves D3's energy by 50 meV per atom, by the program s-dftd3. In our tests of HSE06+D3, crystals in which it moved by over 8 meV per atom typically came out 2% larger in volume than in r²SCAN+rVV10, and others 3% smaller. So this cell and its energy may be false.", "D3's coefficients change steeply with this crystal's size, which may have given it a false cell, energy, modulus or magnetic order."]}}, "run_times": {"this_calculation": ["PBE+D3 single point, 25 runs: from 2 s (14 atoms, 5×5×5 k-mesh, light settings) to 54 s (14 atoms, 5×5×5 k-mesh, spin-polarised, light settings) on 4 vCPUs, summing to 8.4 min.", "PBE+D3 single point, 2 runs (spin-polarised): 10 s (28 atoms, 64 k-points, light settings) and 11 s (14 atoms, 676 k-points) on 16 vCPUs (AMD EPYC).", "PBE+D3 relaxation, 4 runs (spin-polarised): from 16 s (14 atoms, 7×7×7 k-mesh, 5 steps) to 8.1 min (28 atoms, 150 k-points, 7 steps) on 16 vCPUs, summing to 9.8 min.", "PBE+D3 single point with band energies, 3 runs (14 atoms, 676 k-points, spin-polarised): from 11 s (bands at 26 k-points) to 15 s (bands at 162 k-points) on 16 vCPUs (AMD EPYC), summing to 40 s.", "s-dftd3, D3 dispersion energies at several volumes (14 atoms): 1 s on 4 vCPUs (AMD EPYC).", "Together these used 3.4 vCPU-hours."]}}